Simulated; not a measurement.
{"formula": "Ca2Fe2O5", "space_group": "Pnma", "property": "relaxed structure and ground state", "method": {"name": "r²SCAN", "program": "ABINIT 10.8.3", "in_general": "The crystal is relaxed with density functional theory in ABINIT, a plane-wave PAW code, using r²SCAN, a meta-GGA functional, with spin. DFT starts from a learned potential's guess (PET-MAD or PET-OMat) where that lies near the starting structure, and from the starting structure too where the guess goes far. A few collinear magnetic orders are tried wherever a moment survives, and the relaxation keeps the starting symmetry unless such an order lowers it. All this is at 0 K, for perfectly ordered crystals, without zero-point energy, spin–orbit coupling, a Hubbard U or long-range dispersion forces. ABINIT's PAW files are the JTH set, which was made with PBE.", "caveats": ["With this program's PAW files, the formation energies of some oxides, nitrides and fluorides lay 0.04 to 0.07 eV per atom from another program's in tests."]}, "values": {"volume_Å3_per_atom": 12.35, "density_g_per_cm3": 4.06, "formation_energy_eV_per_atom": -2.417, "band_gap_eV": 1.27, "least_direct_gap_eV": 1.36, "magnetic_order": "antiferromagnetic", "net_spin_moment_μB_per_formula_unit": 0.0, "largest_atomic_spin_moment_μB": 3.73}, "structure": {"cell": {"a": 5.428, "b": 14.683, "c": 5.576}, "sites": [["Ca", "8d", 0.0259, 0.1084, 0.4788], ["Fe", "4a", 0, 0, 0], ["Fe", "4c", 0.0538, 0.25, 0.9359], ["O", "4c", 0.3988, 0.25, 0.8715], ["O", "8d", 0.0276, 0.6404, 0.9247], ["O", "8d", 0.2307, 0.5174, 0.269]], "relaxed_in": "r²SCAN", "starting_structure": "a measured one from the Crystallography Open Database", "before_relaxation": {"space_group": "Pnma", "cell": {"a": 5.425, "b": 14.784, "c": 5.593}, "sites": [["Ca", "8d", 0.0184, 0.1079, 0.4769], ["Fe", "4a", 0, 0, 0], ["Fe", "4c", 0.0538, 0.25, 0.9346], ["O", "4c", 0.4035, 0.25, 0.8797], ["O", "8d", 0.0267, 0.641, 0.9226], ["O", "8d", 0.2371, 0.5162, 0.2625]]}}, "measured": ["Measured at 300 K: a = 5.425 Å, b = 14.784 Å and c = 5.593 Å (Kagomiya et al., Physical Chemistry Chemical Physics, 2017; COD 7229416). The relaxed volume is 0.9% smaller. In the measured cell, the relaxed fractional coordinates put every atom within 0.06 Å of its measured place."], "notes_on_the_results": {"notes": ["Relaxed Ca₂Fe₂O₅: space group Pnma, 36 atoms in the primitive cell, 12.35 Å³ per atom, 4.06 g/cm³", "Neighbours: Ca has 8 O (6 at 2.32 to 2.49 and 2 at 2.81 to 3.06 Å) and 2 Fe at 3.03 and 3.11 Å [1 more O at 3.37 Å]. Fe1 has 6 O (2 at 1.96, 2 at 1.97 and 2 at 2.11 Å) [FeO₆ octahedron, angles 87 to 93°]. Fe2 has 4 O (2 at 1.84 and 2 at 1.91 Å) [FeO₄ tetrahedron, angles 105 to 122°]. O1 has 2 Fe at 1.91 Å (127° apart) and 2 Ca at 2.34 Å. O2 has 2 Fe at 1.84 and 2.11 Å and 3 Ca (1 at 2.32, 1 at 2.49 and 1 at 3.06 Å). O3 has 2 Fe at 1.96 and 1.97 Å (163° apart) and 4 Ca (3 at 2.39 to 2.48 and 1 at 2.81 Å). The shortest Ca–Ca distance is 3.20 Å and Fe–Fe 3.42 Å.", "Formation energy: −2.417 eV per atom, from fcc Ca (space group Fm-3m), ferromagnetic bcc Fe (space group Im-3m) and O₂ molecules.", "Magnetism: undecided, since a search that included doubled cells couldn't be completed, and an order in one may lie lower. The results here are for the lowest order that was found without doubling the cell, which is antiferromagnetic, with no net moment. Spins are opposed in all of the Fe2–Fe2 pairs at 3.42 Å and in all of the Fe1–Fe2 pairs at 3.70 Å. The spins form alternating (120) layers, 2.2 Å apart. The pairs that O bridges at over 140° are Fe–O–Fe at 3.89 Å (163°), all opposed. The moments within atomic spheres, whose radii are about 0.4 of each atom's shortest bond and so grow with it, are Fe1 ±3.73, Fe2 ±3.48, O2 ±0.13 μB.", "This is the lowest state found from 30 collinear starts (one more did not converge). On the structure relaxed from parallel spins, rougher runs with fewer k-points give the states these energies in meV per Fe, by the share of pairs that are opposed: this order (all of Fe2–Fe2 at 3.39 Å, all of Fe1–Fe2 at 3.76 Å, all of Fe1–Fe1 at 3.87 Å and none at 7.47 Å), −285; all of Fe2–Fe2 at 3.39 Å, half of Fe1–Fe2 at 3.76 Å, all of Fe1–Fe1 at 3.87 Å and all at 7.47 Å, −236; all of Fe2–Fe2 at 3.39 Å, half of Fe1–Fe2 at 3.76 Å, all of Fe1–Fe1 at 3.87 Å and none at 7.47 Å, −235; parallel, 0. With each relaxed and with the full k-points, this state lies 306 meV per Fe below parallel spins. The list leaves out further states, from −224 up. In the list, the state at 0 is a metal.", "Band gap (r²SCAN): 1.27 eV, indirect, from the zone-boundary point k = (0, 0, 0.5) to the zone-boundary point k = (0.5, 0, 0). The least direct gap is 1.36 eV, at the zone-boundary point k = (0, 0, 0.5). Here k is in the reciprocal axes of the conventional cell."]}, "run_times": {"this_calculation": ["The learned potential PET-OMat, first guess at the structure, which DFT may not use (36 atoms): 10 s on 4 vCPUs (AMD EPYC).", "ABINIT, r²SCAN single point, 33 runs (36 atoms): from 14 min (12 k-points, spin-polarised, light settings) to 5.4 h (32 k-points, spin-polarised, light settings) on 16 vCPUs, summing to 37 h.", "The learned potential PET-OMat, finite-difference Hessian to precondition DFT's relaxation, 2 runs (36 atoms): 11 to 16 s each on 4 vCPUs (AMD EPYC).", "ABINIT, r²SCAN relaxation, 2 runs (36 atoms, spin-polarised): 3.4 h (12 k-points, 5 steps) and 7.7 h (50 k-points, 8 steps) on 16 vCPUs.", "ABINIT, r²SCAN single point, unfinished (72 atoms, 16 k-points, spin-polarised, light settings): 8.0 h on 16 vCPUs (AMD EPYC).", "ABINIT, r²SCAN single point with band energies (36 atoms, 50 k-points, bands at 104 k-points, spin-polarised): 83 min on 16 vCPUs (AMD EPYC).", "Together these used 923 vCPU-hours."]}}